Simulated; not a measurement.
{"formula": "Y2Pd3Ge2", "space_group": "C2/m", "property": "relaxed structure and formation energy", "method": {"name": "r²SCAN", "program": "dft", "known_error": "On alloys and other crystals with few anions or none in our tests, it missed measured formation enthalpies by 0.05 eV per atom and volumes by 1.5% on average. Its competing phases and elements may have used any of our builds. Put on one zero, their energies agreed within 0.13 meV per atom in nine of ten, but about one magnetic run in fifty ended in another state."}, "notes": ["A learned potential took the relaxation's first steps, and DFT finished it. No distortion of lower symmetry was looked for, except any that an order of spins or orbitals brings, so the crystal may be unstable against one.", "The hull is built from a list of measured and predicted phases of these elements, in the same method. Most of those were relaxed by a learned potential and then loosely by DFT, which in a few left the potential's cell as it was.", "In our tests the cohesive energies of 22 transition metals missed by 0.4 eV per atom on average, and a compound carries its elements' errors in proportion.", "The states at the Fermi level are averaged over about 0.1 eV.", "A label such as Pd1 counts that element's sites, in the structure's order.", "The formation energy is relative to hcp Y (ferromagnetic in r²SCAN, unlike the real metal; the moments lower that metal by about 40 meV per Y atom), fcc Pd (ferromagnetic in r²SCAN, unlike the real metal; the moments lower that metal by about 10 meV per Pd atom) and diamond Ge.", "Our list of phases has no other structure of this formula, so none was compared."], "structure": {"cell": {"a": 10.266, "b": 3.979, "c": 6.972, "beta": 113.12}, "sites": [["Y", "4i", 0.3707, 0, 0.2369], ["Pd", "2a", 0, 0, 0], ["Pd", "4i", 0.1233, 0, 0.4349], ["Ge", "4i", 0.3445, 0, 0.7833]], "relaxed_in": "r²SCAN", "before_relaxation": {"source": "a calculated one from the Alexandria database", "space_group": "C2/m", "cell": {"a": 10.34, "b": 3.983, "c": 7.044, "beta": 113.19}, "sites": [["Y", "4i", 0.3707, 0, 0.2352], ["Pd", "2a", 0, 0, 0], ["Pd", "4i", 0.1225, 0, 0.4354], ["Ge", "4i", 0.3439, 0, 0.7836]]}}, "values": {"formation_energy_eV_per_atom": -0.921, "energy_above_hull_meV_per_atom": 67, "cohesive_energy_eV_per_atom": 4.96, "band_gap_eV": 0.0, "states_at_fermi_level_per_eV_per_atom": 0.46, "unenhanced_sommerfeld_coefficient_mJ_per_K2_per_mol_of_atoms": 1.08, "density_g_per_cm3": 8.14, "volume_Å3_per_atom": 18.71, "magnetic_order": "none", "dimensions_of_bonding": 3, "is_polar": false, "nearest_neighbours_Å": {"Pd–Ge": 2.59, "Y–Ge": 2.94}, "neighbours": {"Y": "4 Ge (2 at 2.94, 1 at 2.98 and 1 at 3.07 Å), 8 Pd at 3.01 to 3.50 Å and 1 Y at 3.59 Å", "Pd1": "4 Ge at 2.63 Å, 2 Pd at 2.79 Å and 6 Y (4 at 3.19 and 2 at 3.50 Å)", "Pd2": "3 Ge (1 at 2.59 and 2 at 2.60 Å), 4 Pd (1 at 2.79, 1 at 3.01 and 2 at 3.11 Å) and 5 Y (2 at 3.01, 2 at 3.13 and 1 at 3.33 Å)", "Ge": "5 Pd (1 at 2.59, 2 at 2.60 and 2 at 2.63 Å) and 4 Y (2 at 2.94, 1 at 2.98 and 1 at 3.07 Å)"}, "shortest_distances_of_other_pairs_Å": {"Ge–Ge": 3.43}, "lowest_mixture_of_other_formulas": [{"formula": "YPd2Ge", "space_group": "Pnma", "share_of_atoms": 0.571, "formation_energy_eV_per_atom": -0.938, "structure_is_from": "the Materials Project"}, {"formula": "YPdGe", "space_group": "Pmmn", "share_of_atoms": 0.429, "formation_energy_eV_per_atom": -1.053, "structure_is_by_analogy": true}], "energy_above_that_mixture_meV_per_atom": 67}, "notes_on_the_results": {"notes": ["No lower state came from starting with parallel or opposed spins."]}, "run_times": {"relaxation_and_ground_state": ["The learned potential PET-MAD, first guess at the structure, which DFT may not use (7 atoms): 11 s on 4 vCPUs (AMD EPYC).", "r²SCAN single point, 8 runs (7 atoms): from 8 s (240 k-points, light settings) to 28 s (240 k-points, spin-polarised, light settings) on 4 vCPUs, summing to 2.3 min.", "r²SCAN single point, 5 runs: from 7 s (14 atoms, 120 k-points, spin-polarised, light settings) to 13 s (14 atoms, 144 k-points, spin-polarised, light settings) on 16 vCPUs (AMD EPYC), summing to 49 s.", "r²SCAN relaxation (7 atoms, 288 k-points, 4 steps): 23 s on 16 vCPUs (Intel Xeon).", "r²SCAN single point with band energies (7 atoms, 392 k-points, bands at 482 k-points): 7 s on 16 vCPUs (AMD EPYC).", "Together these used 31 vCPU-minutes."]}}